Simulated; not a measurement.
{"formula": "Ca3SeS2", "space_group": "Immm", "property": "large polarons", "method": {"name": "r²SCAN, by Fröhlich's model and Feynman's solution of it, from the band masses, the Born charges and the vibrations at Γ", "program": "dft", "known_error": "In our tests on six simple semiconductors and halides, the electrons' coupling lay within 20% of the value that follows from measurements in five (listed by Devreese, arXiv:cond-mat/0004497) and was half of it in CuCl (whose measured phonon we took from memory), and holes, edges of d or f bands and compounds of Pb, Bi or Po weren't tested."}, "notes": ["Spin–orbit coupling is left out. Where an edge is made of the levels of Se, other than s levels, it can change that carrier's mass severalfold, and the other values change with the mass.", "Masses are in electron masses, at the polar phonons' energy from each band edge, and α is the Fröhlich coupling. The model leaves out short-range forces, which can trap a carrier whatever its α.", "Here k is in the reciprocal vectors of the cell that is given.", "The remaining notes are on the crystal's structure and ground state.", "The gap in r²SCAN is typically 20 to 30% too narrow, by our tests."], "caution": "Some of these results are doubtful; see the notes after them.", "values": {"electron_frohlich_coupling": null, "electron_polaron_binding_meV": null, "electron_polaron_mass_m_e": null, "hole_frohlich_coupling": 1.82, "hole_polaron_binding_meV": 73, "hole_polaron_mass_m_e": 0.89, "mean_longitudinal_polar_phonon_meV": 39}, "structure": {"cell": {"a": 4.08, "b": 5.783, "c": 12.256}, "sites": [["Ca", "2a", 0, 0, 0], ["Ca", "4i", 0, 0, 0.3273], ["Se", "2d", 0.5, 0, 0.5], ["S", "4j", 0.5, 0, 0.1661]], "relaxed_in": "r²SCAN", "starting_structure": "a calculated one from the Alexandria database"}, "ground_state": {"method": "r²SCAN", "program": "dft", "energy_above_hull_meV_per_atom": 9, "magnetic_order": "none"}, "notes_on_the_results": {"notes": ["ε∞ is 4.76 and ε₀ is 11.1, and 1/ε∞ − 1/ε₀, as a mean over directions, is 0.120. The longitudinal polar modes that screen most lie at about 40 meV.", "Electrons, at the zone-boundary point k = (0.5, 0, 0.5): the conductivity mass is 0.42, and α uses ⟨√m⟩² = 0.46. Summed over the polar modes, α is 1.52, and with a mean phonon of 39 meV the length √(ħ/2mω) is 14.5 Å. The polaron is bound by 61.1 meV, and its mass is 0.58. With the band's anisotropy, the coupling is taken to add to the polaron's mass as α = 1.73 would in a round band. By direction and band, the masses run from about 0.31 to 1.4 or more, so one mass stands for them only roughly. None of these numbers for the electrons counts as a value, since in r²SCAN another valley at the zone-boundary point k = (0, 0, 1), or a flat stretch of the band, lies within 0.05 eV of their edge, and the model leaves that out.", "Holes, at Γ: the conductivity mass is 0.59, and α uses ⟨√m⟩² = 0.66. Summed over the polar modes, α is 1.82, and with a mean phonon of 39 meV the length √(ħ/2mω) is 12.2 Å. The polaron is bound by 73.0 meV, and its mass is 0.89. With the band's anisotropy, the coupling is taken to add to the polaron's mass as α = 2.12 would in a round band. By direction and band, the masses run from about 0.27 to 1.2 or more, so one mass stands for them only roughly."]}, "run_times": {"this_property": ["r²SCAN DFPT Γ-point phonons, permittivity and Born charges with their ground state (6 atoms, 64 k-points, further k-points of its own for the field's response): 58 s on 4 vCPUs (Intel Xeon).", "r²SCAN single point with band energies, 4 runs (6 atoms, 64 k-points): from 6 s (bands at 4 k-points) to 14 s (bands at 105 k-points) on 4 vCPUs (Intel Xeon), summing to 36 s.", "Together these used 6.3 vCPU-minutes."]}}